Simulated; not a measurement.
{"compound": "In(iPr-guan)2(NMe2)", "formula": "C20H46InN7", "g_per_mol": 499.5, "ligands_with_charges_guessed_from_their_bond_lengths": {"iPr-guan": "CC(C)N=C(N(C)C)[N-]C(C)C, bound by 2 N in the start", "NMe2": "C[N-]C, bound by 1 N in the start"}, "crystal": "This packing is hypothetical. The start is the measured structure of Ga(iPr-guan)2(NMe2) (at 205 K, Kenney et al., 2005, doi:10.1021/ic048433g; COD 4300827), with its Ga replaced by In. A real crystal of the compound, if there is one, may pack or join in another way, which would probably make it less volatile. As it's used here, it's in P2_1/c and is made of molecules, with 4 C20H46InN7 in a primitive cell.", "method": "Plane-wave PAW DFT in VASP 6.6.1, at 520 eV, without spin–orbit coupling. rev-vdW-DF2 relaxed the crystal, with its cell and in its starting symmetry unless a mode at Γ proved clearly unstable, and the free molecule. r²SCAN-D4, r²SCAN+rVV10 and, in all but the dearest crystals, PBE0-D4 are single points on those structures. The compound is taken to stay this crystal and to evaporate whole: melting, other crystal forms, the loss of a ligand and decomposition weren't calculated, so a value doesn't show that it can be sublimed. Each molecule is in a cube that keeps it over 9 Å from its images, with a dipole correction. The crystal's k-mesh is 2×1×1 for its energies, in a primitive cell of 9.2×16.4×17.4 Å, and repeats over at least 10.5 Å for its relaxation. PBE0's exact exchange is cut off at 7 Å in both phases. No larger or smaller molecule was tried in the vapour. Its vibrations weren't calculated, so it has no vapour pressure, and the crystal's stability is untested.", "known_errors": ["In a check against measurements, rev-vdW-DF2 met our marks for enthalpies and temperatures, but missed our mark for changes between like compounds. They're mostly halides, carbonyls, cyclopentadienyls and β-diketonates, with no amide or alkoxide. Some vibrations, single points and gases' shapes were redone after its first scores.", "On 69 measured crystals the enthalpy's mean error was 13% in rev-vdW-DF2, 13% in r²SCAN-D4, 19% in r²SCAN+rVV10 and 11% in PBE0-D4, with biases of +8%, +3%, +17% and +3%. Part of that is the measurements', as two of one compound differ by 13% on average, in the 39 that have several. In rev-vdW-DF2 the change between 92 like pairs was off by 14 kJ/mol (81% of its mean size), with the right sign in 40 of the 53 changes of 10 kJ/mol or more.", "On 29, the kelvins at which a measured pressure is reached were off by 8%, 12%, 8% and 12%, in that order of methods, and the pressures by a mean 1.0, 1.6, 1.0 and 1.7 powers of ten. For the 16 metal-organics, hypothetical packings included, log10 of the calculated pressure over the measured one averaged +1.2, +1.9, +0.1 and +2.4, and 9 M(acac)3's entropies of sublimation were 12 to 20% too high, which r²SCAN+rVV10's high enthalpies offset.", "Hypothetical packings were off by 24% in 25 enthalpies and 15% in 6 temperatures, in rev-vdW-DF2. The worst temperature, ZrBr4's, was off by -44%.", "A second DFT program, our DFT code, repeated 44 early crystals' static energies on the same structures. It differed by a mean 1.5% in r²SCAN+rVV10, but was always lower in rev-vdW-DF2: by 4 to 7% for compounds with carbon, and by up to 18% for halides.", "In small crystals, 680 eV (six tested) or finer grids (five) moved the static energies by 0.6% at most. Another 3 Å on the least vacuum and the mesh's least repeat (eleven) moved them by up to 0.3%, or 2% in SbI3. A larger cell for the vibrations moved six crystals' entropies by up to 1.6%, and their lowest optical modes by up to 7%, but in 39 whose first cell had forces of over 0.04 eV/Å it moved the entropy by up to 6%, and in 17 of those a low mode by 10 to 58%. ", "For a random 30 early molecules of over 35 atoms, a longer search of the gas's shapes, from another seed, gained at most 0.6 kJ/mol (0.3% of the static energy). "], "spin": {"net_unpaired_electrons": "0", "about": "No other spin of the crystal's own molecule was calculated."}, "sublimation": [{"change": "In(iPr-guan)2(NMe2), crystal → In(iPr-guan)2(NMe2), gas", "static_energy_kJ_per_mol": {"rev-vdW-DF2": 132.7, "r²SCAN-D4": 117.6, "r²SCAN+rVV10": 138.3, "PBE0-D4": 108.6, "range": "29.7 kJ/mol, 24% of their mean size"}, "enthalpy_at_298_K_kJ_per_mol_guessed_as_2RT_less": {"rev-vdW-DF2": 127.7, "r²SCAN-D4": 112.7, "r²SCAN+rVV10": 133.4, "PBE0-D4": 103.7, "range": "29.7 kJ/mol, 25% of their mean size"}}], "parts_of_the_first_static_energy_kJ_per_mol": {"parting_the_rigid_molecules_in_rev-vdW-DF2": 141.1, "their_relaxing_in_the_gas_in_rev-vdW-DF2": -8.5, "the_D4_term_of_r²SCAN-D4": 84.8, "the_D4_term_of_PBE0-D4": 130.0}, "in_rev-vdW-DF2": {"mean_bonds_Å": {"relaxed_crystal": {"In–N": 2.231}, "gas": {"In–N": 2.23}}, "crystal": {"density_g_per_cm3": 1.278, "short_contacts_between_molecules_Å": {"H···H": 2.19, "C···H": 2.88, "C···C": 3.58}, "space_group": "P2_1/c", "hall_symbol": "-P 2ybc", "cell_Å_and_degrees": [9.195, 16.357, 18.599, 90.0, 111.862, 90.0], "fractional_sites": "In 0.5995 0.6937 0.6814; N 0.9651 0.5365 0.7733; N 0.2958 0.6884 0.4569; N 0.5733 0.7786 0.7607; N 0.7135 0.5881 0.7626; N 0.8434 0.6540 0.6976; N 0.3972 0.6380 0.5868; N 0.5082 0.7518 0.5598; C 0.8433 0.5922 0.7459; C 0.3986 0.6935 0.5331; C 0.1285 0.5610 0.8003; C 0.9387 0.4526 0.7902; C 0.3365 0.7176 0.3932; C 0.1315 0.6683 0.4368; C 0.4564 0.8422 0.7342; C 0.7194 0.8103 0.8154; C 0.5481 0.5758 0.8370; C 0.8391 0.5935 0.9078; C 0.8247 0.6414 0.5623; C 0.0352 0.7277 0.6578; C 0.2257 0.5273 0.5990; C 0.4894 0.4955 0.5940; C 0.3337 0.8741 0.5215; C 0.6297 0.8854 0.5779; C 0.7103 0.5572 0.8359; C 0.9337 0.6509 0.6473; C 0.3480 0.5531 0.5658; C 0.4893 0.8345 0.5275; H 0.1378 0.6265 0.7904; H 0.1931 0.5265 0.7706; H 0.1862 0.5490 0.8631; H 0.8161 0.4356 0.7579; H 0.9669 0.4414 0.8528; H 0.0146 0.4121 0.7717; H 0.2926 0.7801 0.3742; H 0.2834 0.6763 0.3434; H 0.4641 0.7167 0.4090; H 0.0966 0.6131 0.3998; H 0.0579 0.7197 0.4043; H 0.1074 0.6584 0.4896; H 0.3447 0.8177 0.6929; H 0.4914 0.8948 0.7059; H 0.4331 0.8690 0.7837; H 0.7065 0.8315 0.8696; H 0.7658 0.8640 0.7931; H 0.8106 0.7626 0.8314; H 0.4567 0.5469 0.7870; H 0.5275 0.6425 0.8332; H 0.5374 0.5522 0.8903; H 0.8351 0.5654 0.9610; H 0.8223 0.6600 0.9110; H 0.9569 0.5829 0.9071; H 0.7605 0.5831 0.5534; H 0.8917 0.6421 0.5239; H 0.7381 0.6914 0.5449; H 0.1127 0.7364 0.7189; H 0.9598 0.7822 0.6394; H 0.1092 0.7239 0.6229; H 0.1201 0.5656 0.5763; H 0.2749 0.5334 0.6626; H 0.1908 0.4631 0.5847; H 0.4536 0.4322 0.5755; H 0.5446 0.4973 0.6577; H 0.5780 0.5140 0.5704; H 0.2324 0.8394 0.4824; H 0.3252 0.9371 0.4991; H 0.3245 0.8769 0.5788; H 0.7397 0.8588 0.5777; H 0.6363 0.8878 0.6383; H 0.6205 0.9485 0.5560; H 0.7246 0.4899 0.8392; H 0.0112 0.5969 0.6628; H 0.2951 0.5485 0.5019; H 0.4932 0.8336 0.4687"}, "gas": {"In(iPr-guan)2(NMe2)": {"search": "The learned potential OrbMol-v2 relaxed 40 shaken starts, with any groups turned, and no other isomer tried. DFT relaxed the shape that it has in the crystal's start, and the potential's lowest. They ended within 0.3 kJ/mol.", "ligand_atoms_at_bonding_distance": "In has 5 N", "dipole_D": 3.56, "structure_Å": "In 0.417 0.034 0.287; N 0.955 -2.121 -3.121; N -2.927 1.863 1.726; N 2.175 0.071 1.417; N 0.627 -2.008 -0.741; N 0.630 -0.078 -1.930; N -1.561 -0.050 1.305; N -0.780 1.974 0.652; C 0.742 -1.423 -1.941; C -1.766 1.281 1.239; C 1.896 -1.653 -4.122; C 0.444 -3.461 -3.317; C -3.486 3.054 1.122; C -3.487 1.487 3.012; C 2.134 0.497 2.798; C 3.401 0.485 0.767; C 1.106 -3.527 1.091; C 2.891 -3.041 -0.613; C -1.347 1.129 -2.761; C 0.986 1.870 -3.388; C -2.450 -2.040 2.437; C -2.796 -1.702 -0.045; C -0.372 3.547 2.559; C 0.928 3.674 0.413; C 1.384 -3.213 -0.378; C 0.087 0.675 -3.063; C -2.663 -1.016 1.320; C -0.427 3.344 1.039; H 2.347 -0.710 -3.795; H 1.415 -1.500 -5.105; H 2.705 -2.397 -4.255; H -0.371 -3.653 -2.609; H 1.222 -4.240 -3.193; H 0.042 -3.547 -4.342; H -3.233 3.980 1.676; H -4.586 2.964 1.100; H -3.127 3.147 0.089; H -4.534 1.145 2.923; H -3.472 2.355 3.700; H -2.887 0.686 3.459; H 1.182 0.204 3.272; H 2.254 1.600 2.934; H 2.956 0.025 3.380; H 4.286 0.025 1.260; H 3.572 1.590 0.792; H 3.410 0.175 -0.291; H 0.033 -3.711 1.252; H 1.421 -2.678 1.721; H 1.660 -4.424 1.409; H 3.431 -3.967 -0.356; H 3.274 -2.227 0.020; H 3.112 -2.800 -1.665; H -1.998 0.257 -2.590; H -1.760 1.709 -3.602; H -1.364 1.754 -1.853; H 2.010 1.547 -3.629; H 1.045 2.544 -2.520; H 0.591 2.442 -4.242; H -2.404 -1.551 3.423; H -1.498 -2.572 2.286; H -3.263 -2.782 2.455; H -3.615 -2.440 -0.033; H -1.857 -2.213 -0.312; H -3.016 -0.958 -0.828; H -1.349 3.379 3.035; H -0.052 4.574 2.798; H 0.352 2.848 3.008; H 0.890 3.565 -0.680; H 1.705 2.994 0.800; H 1.225 4.708 0.647; H 1.039 -4.083 -0.970; H 0.045 0.013 -3.947; H -3.610 -0.478 1.510; H -1.161 4.064 0.622"}}}, "run_times": ["r²SCAN single point on a molecule, to choose its spin, in VASP (74 atoms): 61 s on 32 vCPUs (AMD EPYC).", "rev-vdW-DF2 relaxation of a crystal and its cell in VASP (296 atoms): 6,329 s on 32 vCPUs (AMD EPYC).", "single points on a crystal, up to r²SCAN+rVV10, in VASP (296 atoms): 1,142 s on 32 vCPUs (AMD EPYC).", "single points on a crystal, up to PBE0, in VASP (296 atoms): 3,611 s on 32 vCPUs (Intel Xeon).", "rev-vdW-DF2 single point on a molecule in its crystal's shape, in VASP (74 atoms): 156 s on 32 vCPUs (AMD EPYC).", "a search of a molecule's shapes, with the learned potential OrbMol-v2 (74 atoms): 271 s on 8 vCPUs (Intel Xeon).", "rev-vdW-DF2 relaxation of a molecule in VASP, 2 runs (74 atoms): 771 to 1,438 s each on 32 vCPUs (AMD EPYC).", "single points on a molecule, up to r²SCAN+rVV10, in VASP (74 atoms): 431 s on 32 vCPUs (AMD EPYC).", "single points on a molecule, up to PBE0, in VASP (74 atoms): 292 s on 32 vCPUs (AMD EPYC)."]}